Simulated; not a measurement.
{"formula": "C12H12N4O2S", "space_group": "P-1", "property": "band gap", "method": {"name": "HSE06, without phonons or spin–orbit coupling, but for the values that name the coupling", "program": "dft", "known_error": ""}, "notes": ["HSE06's band edges were sought on its k-mesh, at points where the ground state's bands lie at or near their edges, and where its own levels pointed to a narrower gap. So a place that symmetry doesn't fix is usually taken from those bands, and is only rough.", "Coordinates of k are in the reciprocal axes of the conventional cell."], "values": {"band_gap_eV": 2.98, "gap_type": "indirect, but nearly direct", "valence_top_at": "zone-boundary point k = (0.5, 0.5, −0.5)", "conduction_bottom_at": "zone-boundary point k = (0.5, −0.5, 0)", "least_direct_gap_eV": 3.0, "least_direct_gap_at": "near k = (−0.47, 0.31, 0.29)", "band_gap_with_spin_orbit_eV": 2.98}, "structure": {"cell": {"a": 5.059, "b": 10.549, "c": 11.454, "alpha": 108.1, "beta": 96.97, "gamma": 87.97}, "sites": [["C", "2i", 0.0157, 0.1831, 0.117], ["C", "2i", -0.008, 0.8741, 0.7845], ["C", "2i", 0.0304, 0.4631, 0.6569], ["C", "2i", 0.0646, 0.3853, 0.7359], ["C", "2i", 0.1588, 0.7827, 0.0785], ["C", "2i", 0.2076, 0.1679, 0.3184], ["C", "2i", 0.2121, 0.5628, 0.6686], ["C", "2i", 0.2806, 0.4087, 0.8275], ["C", "2i", 0.377, 0.3068, 0.2269], ["C", "2i", 0.4285, 0.5877, 0.7611], ["C", "2i", 0.461, 0.5096, 0.8405], ["C", "2i", 0.501, 0.2034, 0.5414], ["H", "2i", -0.0304, 0.799, 0.1172], ["H", "2i", 0.0757, 0.6939, 0.2748], ["H", "2i", 0.1404, 0.5532, 0.4129], ["H", "2i", 0.1878, 0.6751, 0.0409], ["H", "2i", 0.1875, 0.6246, 0.6083], ["H", "2i", 0.3094, 0.9098, 0.9889], ["H", "2i", 0.3201, 0.8266, 0.1504], ["H", "2i", 0.3097, 0.3476, 0.8886], ["H", "2i", 0.3165, 0.8253, 0.5017], ["H", "2i", 0.3682, 0.472, 0.0896], ["H", "2i", 0.4657, 0.3101, 0.5618], ["H", "2i", 0.511, 0.1747, 0.6255], ["O", "2i", 0.1864, 0.0109, 0.7], ["O", "2i", 0.3669, 0.9982, 0.8777], ["N", "2i", 0.16, 0.8464, 0.9838], ["N", "2i", 0.2051, 0.2724, 0.1252], ["N", "2i", 0.1903, 0.9643, 0.7872], ["N", "2i", 0.3895, 0.2575, 0.3222], ["S", "2i", 0.2209, 0.11, 0.4455]], "relaxed_in": "r²SCAN+rVV10", "starting_structure": "a measured one from the Crystallography Open Database"}, "ground_state": {"method": "r²SCAN+rVV10", "program": "dft", "energy_above_hull_meV_per_atom": 294, "band_gap_eV": 2.27, "magnetic_order": "none"}, "notes_on_the_results": {"notes": ["At their nearest, the two edges' k-points lie 0.29 Å⁻¹ apart.", "Spin–orbit coupling doesn't change the gap in r²SCAN on this structure, and so is taken not to change HSE06's.", "The remaining notes are on the crystal's structure and ground state.", "Its volume ends 9% smaller than in the measured structure from which it began. The calculation leaves out thermal and zero-point expansion."]}, "run_times": {"this_property": ["HSE06 single point with band energies (62 atoms, 20 k-points, bands at 8 k-points): 47 s on 32 vCPUs (Intel Xeon).", "r²SCAN single point, 2 runs (62 atoms): 12 s (16 k-points) and 23 s (72 k-points) on 16 vCPUs (Intel Xeon).", "r²SCAN single point with band energies, 3 runs (62 atoms, 16 k-points): from 20 s (bands at 30 k-points) to 31 s (bands at 82 k-points) on 16 vCPUs (Intel Xeon), summing to 79 s.", "r²SCAN+SOC single point with band energies (62 atoms, 16 k-points, with a search for the band edges over many further k-points): 30 s on 16 vCPUs (Intel Xeon).", "Together these used 63 vCPU-minutes.", "Of these, the runs added for a study of the band edges with spin–orbit coupling (methods run: r²SCAN, r²SCAN+SOC) used 38 vCPU-minutes.", "A calculation may also rest on runs that weren't added for it."]}}